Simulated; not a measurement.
{"formula": "Mg2NiPt", "space_group": "Cmmm", "property": "optical response and colour of a metal", "method": {"name": "r²SCAN", "program": "dft", "known_error": "In our tests on 21 metals, its reflectance near 633 nm missed the measured one by 4 percentage points in the median, but by 19 to 28 in copper, TiN and AuAl₂, and in an earlier test by 38 in VN."}, "notes": ["The spectrum is that of independent particles, without local fields or spin–orbit coupling. The free electrons' damping isn't calculated, but taken as 0.1 eV. The transitions between bands are smeared by 0.1 eV, and their lifetimes, which would smooth peaks and dips, are left out.", "A reflectance is a flat surface's at normal incidence, and the colour is that of its mirror reflection in daylight. They and ε are means over polarisations. The film is free-standing and has that mean ε, and the sunlight is AM1.5G. The sphere is far smaller than the wavelength, and a value for a range is a mean over photon energy.", "The lowest plasmon is taken as the first energy at which ε₁ rises through zero with an ε₂ under 2, or under 5 if that zero is sharp. The strongest peak of energy loss can lie far higher. Over 8 eV ε₁ often grazes zero, so the plasmon can be many eV wide, and another zero could have counted. Its energy hasn't been tested against measurement."], "values": {"unscreened_plasma_energy_of_free_electrons_eV": 6.26, "least_unscreened_plasma_energy_over_polarisations_eV": 5.65, "polarisation_of_plasmon_and_onset": "along b", "lowest_plasmon_eV": 15.51, "interband_onset_eV": null, "reflectance_percent": {"450 nm": 58, "550 nm": 63, "633 nm": 63, "650 nm": 63}, "permittivity_at_633_nm": {"ε1": -8.1, "ε2": 17}, "interband_ε2": {"0.5 eV": 31, "0.75 eV": 36, "1 eV": 33, "1.25 eV": 26, "1.5 eV": 20, "2 eV": 16, "3 eV": 8.2, "5 eV": 4.8}, "plasmonic_quality_−ε1/ε2_at_633_nm": 0.47, "colour_CIELAB": {"L*": 83, "a*": -2, "b*": 3, "C*": 4}, "sunlight_absorbed_by_an_opaque_piece_percent": 32, "daylight_through_a_10_nm_film_percent": 26, "width_of_hyperbolic_range_eV": 0.0, "absorption_of_a_small_sphere_in_water_um2_per_um3": {"400 to 700 nm": 21, "700 to 1350 nm": 4.7}, "mean_interband_ε2_from_800_to_2500_nm": 30}, "structure": {"cell": {"a": 5.903, "b": 6.68, "c": 2.974}, "sites": [["Mg", "4e", 0.25, 0.25, 0], ["Ni", "2c", 0.5, 0, 0.5], ["Pt", "2d", 0, 0, 0.5]], "relaxed_in": "r²SCAN", "starting_structure": "a calculated one from the Alexandria database"}, "ground_state": {"method": "r²SCAN", "program": "dft", "energy_above_hull_meV_per_atom": 72, "magnetic_order": "none"}, "notes_on_the_results": {"notes": ["The free electrons' plasma energy is 6.26 eV (5.7 along a, 7.3 along b and 5.7 along c). The plasmon is given for light polarised along b, where the crystal conducts best. That polarisation's ε₁ first rises through zero at 7.11 eV, but with an ε₂ of 2.8 that is too damped to count as a plasmon. With such a loss a zero counts only if its width is under a fifth of its energy, and this one's width is 5.22 eV. The lowest zero that is sharp, or has little loss, is the plasmon at 15.51 eV.", "Up to 8 eV, the mean ε₂ of the transitions between bands has a local peak of 36 at 0.8 eV. For light polarised along b, the ε₂ of the transitions between bands is already over 1 at 0.3 eV, the lowest energy that is looked at, so no onset is given. A clear window, in which it stays under 1 just above the plasmon, is looked for only where the plasmon lies under 5 eV.", "At 633 nm, depending on the polarisation, it reflects 59% along a, 62% along b and 66% along c, a contrast of 7 points.", "The absorption of a small sphere of it in water has no strong, clear peak between 0.5 and 5 eV, but rises to 102 μm² per μm³ by 5 eV. The sphere's plasmon needs ε₁ near −3.5 and a small ε₂.", "From 6.92 eV to 8 eV, the highest that is looked at, ε₁ is negative for one polarisation and positive for another, and that is the widest of several such stretches. But to count as hyperbolic it has to be larger in size than ε₂ in both, and no such range is 0.05 eV wide. Within that stretch it comes nearest at 7.12 eV, where ε is 0.36 + 3.0i along a, 0.01 + 2.8i along b and −0.51 + 2.8i along c.", "The remaining notes are on the crystal's structure and ground state.", "Another structure of this formula, one built by analogy with a form of Mg₂PdPt, in space group Fm-3m, lies 25 meV per atom below the crystal."]}, "run_times": {"this_property": ["r²SCAN single point with independent-particle optics (4 atoms, 1,024 k-points, 58 bands, k·p interpolation between the k-points): 71 s on 4 vCPUs (Intel Xeon)."]}}